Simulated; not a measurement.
{"material": "amorphous SiO₂/largely crystalline HfO₂ with an oxide layer of 75% P and 25% La", "family": "dipole layers between amorphous silica and largely crystalline hafnia", "design": {"dopant": "La", "codopant": "P", "share": 75}, "added_cations_1e14_per_cm2": {"La": 1.81, "P": 5.44}, "method": "Learned potentials made this structure. NEP89 quenched the two films, and PET-MAD relaxed them, and then, with every mass set to 25 u, melted the middle of the stack at 5000 K, held it at 3200 K for 4.5 ps, cooled it to 1400 K in 9 ps and then to 100 K, and relaxed it. r²SCAN at 500 eV (PAW, Γ point, dipole correction) then relaxed it for up to 12 steps, towards 0.12 eV/Å. Atoms tagged 0 stayed where the potentials put them, and those tagged 2 moved as one body. The undoped stacks' and crystalline oxides' values were calculated beforehand in the DFT code, with the same PAW files. A threshold shift is the vacuum step of a blank, which is the same stack with a layer of HfO₂, less this stack's. In trials with P alone, no chain of bonds joined the silica to the hafnia in 3 of 16 cells. The shift of such a cell is that of two separate faces with the oxide between them, and not of a bonded gate stack.", "check_against_measurements": "This method missed its check: for six elements, differences between mean shifts were 0.32 V off, where 0.25 was allowed and predicting no change gives 0.44. That supports a large change's direction, and not its size. The other quantities are unchecked. No measured shift was compared for P.", "limits": "There is no silicon channel, gate metal or fixed charge, and the layer was put at the interface by hand. The potentials have no explicit long-range electrostatics. PET-MAD's energies favour large dipoles more than r²SCAN's do, so it probably exaggerates differences between layers. The slab's free faces can set its gap. The melt's height is fixed by an assumed volume for each oxide, which the added thickness mostly repeats.", "note": "This is one small glass. Its step scatters from glass to glass by 0.6 to 1.2 V, depending on the layer, so only the mean of many is a prediction. A state's shares are as the DFT code divides it among the atoms, and another division would give other shares.", "zero_of_the_shifts": "The blank only adds HfO₂ to HfO₂, which should shift nothing, yet its vacuum step lies 0.26 ± 0.05 V from that of the stack with no layer, for an unknown cause. So the zero of these shifts is unsure by about that much, and those from the blank were mostly more negative than the measured ones.", "threshold_shift_of_all_cells_V": {"mean": -0.51, "standard_error": 0.103, "cells": 127, "mean_from_the_stack_with_no_layer": -0.246}, "r2SCAN": {"vacuum_step_hafnia_less_silica_eV": -1.353, "slab_gap_eV": 4.469, "highest_filled_state_shares": {"Si": 0.02, "O": 0.94, "Hf": 0.01, "La": 0.02, "P": 0.02}, "lowest_empty_state_shares": {"Si": 0.0, "O": 0.39, "Hf": 0.61, "La": 0.0, "P": 0.0}, "threshold_shift_V": -0.127, "largest_force_left_eV_per_angstrom": 0.101, "dopants": {"La": {"effective_coordination_number": 4.41, "oxygen_bond_angstrom": 2.4, "share_of_its_oxygens_on_Si": 0.5, "share_of_its_oxygens_on_Hf": 0.0}, "P": {"effective_coordination_number": 3.86, "oxygen_bond_angstrom": 1.535, "share_of_its_oxygens_on_Si": 0.05, "share_of_its_oxygens_on_Hf": 0.57}}, "Si_O_Si_bridges": 46, "oxygens_on_one_Si": 4, "O_O_bonds": 0}, "structure_from_the_learned_potentials": {"cell_angstrom": [10.5, 10.5, 30.0], "elements": "Si O Si O O O O O O Si O O Si O O O Si O O O Si O O O Si O O O O O Si O Si Si Si Si Si Si O O O O O Si Si O O O Si O O Si O Si Si O O Si O Si O O O O Si O O O O O Si O O Hf O O O O O O O O Hf Hf O Hf O O Hf O O O O O O O O O Hf Hf Hf Hf Hf Hf Hf O Hf O O O O O Hf Hf Hf Hf O O O Hf O O O Hf O O O Hf O O O O O Hf Hf O O O O Hf O Hf O O O O La O La P P P O O O O O O O O P O O P O P O O O O", "tags": "00101001100001000111111100000101000011100011011011010110011001000110111021122122111211212121211222121211122111121121221122221122221212211212122111111111111111111111111111", "positions_angstrom": [[4.132, 8.754, 5.872], [2.688, 8.373, 5.171], [9.732, 9.822, 11.684], [7.721, 10.191, 6.234], [10.273, 5.873, 18.521], [3.812, 10.216, 6.48], [1.936, 1.716, 5.991], [4.175, 2.71, 10.224], [5.705, 0.216, 12.714], [5.612, 3.394, 6.584], [0.353, 2.418, 8.081], [10.269, 0.332, 6.587], [8.254, 7.881, 8.408], [9.246, 2.881, 10.264], [8.756, 3.938, 7.843], [3.432, 5.638, 8.291], [9.342, 2.672, 8.674], [1.894, 1.313, 10.661], [1.963, 7.263, 12.088], [6.743, 2.175, 10.407], [3.53, 7.358, 11.607], [5.973, 4.666, 10.505], [7.131, 6.421, 12.127], [1.204, 6.468, 9.773], [0.407, 1.832, 6.542], [3.043, 1.366, 8.26], [9.001, 9.326, 8.391], [4.945, 4.82, 6.161], [0.233, 7.231, 5.492], [0.148, 8.798, 10.764], [9.237, 6.753, 5.931], [4.303, 8.611, 12.211], [8.638, 3.799, 6.216], [2.546, 6.866, 8.916], [3.883, 5.871, 6.736], [1.753, 7.31, 6.018], [0.663, 7.255, 11.085], [7.098, 3.267, 13.847], [4.19, 0.113, 10.42], [9.83, 2.774, 5.715], [2.514, 5.866, 5.84], [5.71, 3.415, 8.189], [1.735, 2.423, 13.11], [1.674, 1.084, 12.28], [7.04, 8.724, 6.014], [5.916, 4.214, 13.114], [0.368, 0.115, 12.543], [8.46, 1.379, 8.196], [5.661, 3.236, 9.799], [8.726, 0.502, 11.173], [4.424, 7.41, 6.76], [8.366, 7.272, 11.522], [5.634, 8.903, 5.21], [5.88, 5.389, 11.954], [8.175, 2.042, 11.175], [9.16, 6.843, 7.554], [8.917, 5.226, 5.503], [3.305, 1.369, 9.852], [8.009, 7.468, 9.943], [3.354, 1.25, 6.692], [6.888, 8.104, 7.536], [9.819, 6.522, 11.655], [7.098, 3.296, 5.919], [4.581, 2.198, 6.18], [8.854, 0.055, 7.346], [3.089, 0.354, 12.802], [8.087, 2.704, 12.662], [1.863, 7.658, 7.638], [8.612, 8.732, 12.308], [3.504, 7.6, 9.986], [4.386, 10.207, 11.998], [8.114, 7.74, 5.268], [9.185, 1.587, 24.775], [6.877, 1.75, 19.546], [5.516, 6.433, 19.642], [6.376, 1.584, 24.825], [9.186, 5.089, 24.773], [8.104, 8.44, 21.194], [1.446, 3.336, 23.014], [3.941, 8.585, 24.776], [5.082, 8.799, 20.488], [8.055, 5.082, 21.085], [1.3, 8.541, 18.301], [10.48, 10.334, 24.402], [8.176, 3.327, 19.177], [4.145, 3.089, 20.787], [3.936, 1.592, 24.771], [2.706, 1.554, 21.147], [7.813, 1.586, 23.302], [5.247, 1.341, 20.757], [3.977, 6.835, 22.816], [2.351, 6.981, 19.3], [9.192, 8.587, 24.776], [5.697, 3.585, 19.677], [0.382, 3.399, 19.239], [3.933, 5.089, 24.777], [6.375, 5.085, 24.826], [3.971, 3.342, 22.816], [6.999, 5.065, 19.199], [5.23, 6.836, 24.402], [6.7, 8.419, 19.25], [2.565, 5.087, 23.3], [9.519, 3.313, 20.69], [9.379, 6.836, 20.638], [3.893, 7.06, 20.675], [6.696, 3.336, 23.013], [10.483, 6.836, 24.398], [0.059, 1.339, 20.565], [4.488, 0.196, 16.276], [8.14, 1.682, 21.197], [10.327, 8.57, 19.898], [9.222, 3.335, 22.819], [1.639, 5.011, 19.535], [1.554, 1.731, 19.139], [7.813, 5.086, 23.302], [3.736, 10.309, 20.611], [9.225, 10.334, 22.818], [1.126, 5.086, 24.823], [7.23, 10.263, 19.848], [9.18, 10.289, 20.582], [1.126, 1.585, 24.829], [6.382, 8.587, 24.828], [6.699, 10.335, 23.01], [5.225, 3.336, 24.4], [4.229, 2.614, 16.499], [1.495, 2.448, 17.094], [6.701, 6.837, 23.015], [5.233, 10.334, 24.4], [1.449, 10.336, 23.014], [3.976, 10.333, 22.819], [0.168, 5.229, 20.976], [9.226, 6.837, 22.816], [4.912, 8.58, 15.319], [2.568, 8.587, 23.302], [2.562, 1.586, 23.303], [2.017, 10.16, 19.271], [2.811, 3.314, 19.39], [1.452, 6.838, 23.008], [6.826, 6.562, 15.092], [10.476, 3.335, 24.402], [2.732, 8.645, 21.28], [7.818, 8.586, 23.303], [1.133, 8.584, 24.825], [3.102, 5.118, 21.112], [6.307, 2.087, 14.561], [0.737, 7.108, 16.664], [6.684, 10.157, 14.682], [2.266, 4.878, 17.555], [3.765, 2.661, 14.134], [1.669, 3.882, 16.576], [8.985, 10.153, 17.308], [4.642, 1.434, 17.308], [2.894, 8.816, 16.946], [7.977, 9.032, 17.647], [3.796, 1.096, 18.532], [6.958, 4.99, 17.141], [7.9, 4.264, 14.906], [5.231, 8.817, 17.825], [9.041, 0.673, 18.496], [2.312, 4.0, 15.224], [7.542, 5.517, 15.824], [8.954, 6.181, 16.278], [8.003, 6.848, 19.149], [4.343, 9.067, 16.614], [4.405, 6.062, 12.055], [10.331, 5.962, 16.984], [8.581, 0.245, 15.963], [0.175, 4.534, 16.39], [6.127, 1.407, 17.67], [10.433, 9.608, 17.253]]}, "structure_after_r2SCAN": {"cell_angstrom": [10.5, 10.5, 30.0], "elements": "Si O Si O O O O O O Si O O Si O O O Si O O O Si O O O Si O O O O O Si O Si Si Si Si Si Si O O O O O Si Si O O O Si O O Si O Si Si O O Si O Si O O O O Si O O O O O Si O O Hf O O O O O O O O Hf Hf O Hf O O Hf O O O O O O O O O Hf Hf Hf Hf Hf Hf Hf O Hf O O O O O Hf Hf Hf Hf O O O Hf O O O Hf O O O Hf O O O O O Hf Hf O O O O Hf O Hf O O O O La O La P P P O O O O O O O O P O O P O P O O O O", "tags": "00101001100001000111111100000101000011100011011011010110011001000110111021122122111211212121211222121211122111121121221122221122221212211212122111111111111111111111111111", "positions_angstrom": [[4.132, 8.754, 5.872], [2.688, 8.373, 5.171], [9.699, 9.851, 11.642], [7.721, 10.191, 6.234], [10.241, 6.356, 18.067], [3.812, 10.216, 6.48], [1.936, 1.716, 5.991], [4.139, 2.768, 10.228], [5.677, 0.407, 12.681], [5.612, 3.394, 6.584], [0.353, 2.418, 8.081], [10.269, 0.332, 6.587], [8.254, 7.881, 8.408], [9.246, 2.896, 10.257], [8.756, 3.938, 7.843], [3.432, 5.638, 8.291], [9.342, 2.672, 8.674], [1.865, 1.316, 10.622], [1.989, 7.411, 12.052], [6.723, 2.237, 10.399], [3.549, 7.464, 11.555], [5.939, 4.741, 10.419], [7.141, 6.425, 12.069], [1.216, 6.482, 9.79], [0.407, 1.832, 6.542], [3.043, 1.366, 8.26], [9.001, 9.326, 8.391], [4.945, 4.82, 6.161], [0.233, 7.231, 5.492], [0.117, 8.835, 10.714], [9.237, 6.753, 5.931], [4.403, 8.684, 12.112], [8.638, 3.799, 6.216], [2.546, 6.866, 8.916], [3.883, 5.871, 6.736], [1.753, 7.31, 6.018], [0.673, 7.313, 11.078], [7.072, 3.419, 13.765], [4.206, 0.181, 10.394], [9.83, 2.774, 5.715], [2.514, 5.866, 5.84], [5.71, 3.415, 8.189], [1.683, 2.429, 13.046], [1.64, 1.079, 12.239], [7.04, 8.724, 6.014], [5.853, 4.267, 12.992], [0.332, 0.126, 12.513], [8.46, 1.379, 8.196], [5.631, 3.28, 9.791], [8.682, 0.542, 11.174], [4.424, 7.41, 6.76], [8.38, 7.291, 11.51], [5.634, 8.903, 5.21], [5.851, 5.465, 11.864], [8.151, 2.089, 11.163], [9.16, 6.843, 7.554], [8.917, 5.226, 5.503], [3.288, 1.408, 9.846], [8.025, 7.462, 9.931], [3.354, 1.25, 6.692], [6.888, 8.104, 7.536], [9.843, 6.572, 11.672], [7.098, 3.296, 5.919], [4.581, 2.198, 6.18], [8.854, 0.055, 7.346], [3.057, 0.362, 12.747], [8.072, 2.787, 12.63], [1.863, 7.658, 7.638], [8.587, 8.764, 12.268], [3.508, 7.663, 9.929], [4.398, 10.286, 11.973], [8.114, 7.74, 5.268], [9.02, 1.996, 24.416], [6.62, 2.193, 19.317], [5.399, 6.886, 19.318], [6.211, 1.993, 24.467], [9.021, 5.498, 24.414], [7.923, 8.869, 20.817], [1.281, 3.745, 22.655], [3.776, 8.994, 24.418], [4.908, 9.273, 19.973], [7.869, 5.505, 20.73], [1.182, 8.843, 17.946], [10.315, 10.743, 24.043], [7.947, 3.706, 18.858], [3.891, 3.508, 20.424], [3.771, 2.001, 24.412], [2.504, 1.938, 20.804], [7.648, 1.995, 22.944], [5.043, 1.769, 20.485], [3.812, 7.244, 22.458], [2.248, 7.334, 18.938], [9.027, 8.996, 24.417], [5.459, 4.036, 19.348], [0.126, 3.807, 18.816], [3.768, 5.498, 24.418], [6.21, 5.494, 24.468], [3.806, 3.752, 22.458], [6.815, 5.482, 18.865], [5.065, 7.245, 24.043], [6.614, 8.873, 18.854], [2.4, 5.496, 22.942], [9.332, 3.734, 20.331], [9.205, 7.254, 20.291], [3.754, 7.471, 20.307], [6.531, 3.745, 22.654], [10.318, 7.245, 24.039], [-0.119, 1.828, 20.324], [4.313, 0.561, 15.97], [7.959, 2.09, 20.861], [10.189, 8.928, 19.562], [9.057, 3.744, 22.46], [1.46, 5.385, 19.13], [1.246, 2.091, 18.743], [7.648, 5.495, 22.943], [3.524, 10.73, 20.238], [9.06, 10.743, 22.459], [0.961, 5.496, 24.465], [7.23, 10.734, 19.378], [9.102, 10.705, 20.213], [0.961, 1.994, 24.471], [6.217, 8.996, 24.469], [6.534, 10.744, 22.651], [5.06, 3.745, 24.041], [4.116, 2.976, 16.312], [1.34, 2.793, 16.711], [6.536, 7.246, 22.657], [5.068, 10.743, 24.042], [1.284, 10.745, 22.655], [3.811, 10.742, 22.46], [-0.016, 5.636, 20.572], [9.061, 7.246, 22.457], [4.696, 8.949, 14.906], [2.403, 8.996, 22.944], [2.397, 1.996, 22.944], [1.753, 10.534, 18.892], [2.541, 3.643, 19.04], [1.287, 7.247, 22.649], [6.715, 6.878, 14.763], [10.311, 3.744, 24.044], [2.587, 9.042, 20.912], [7.652, 8.995, 22.945], [0.967, 8.994, 24.466], [2.941, 5.511, 20.731], [6.307, 2.279, 14.552], [0.754, 7.412, 16.13], [6.736, 10.402, 14.624], [2.148, 5.205, 17.185], [3.722, 2.797, 13.948], [1.568, 4.219, 16.182], [9.082, 10.523, 16.914], [4.511, 1.746, 17.051], [2.834, 9.128, 16.715], [7.928, 9.534, 17.219], [3.653, 1.396, 18.266], [6.884, 5.388, 16.834], [7.849, 4.566, 14.675], [5.27, 9.166, 17.321], [9.421, 0.924, 18.162], [2.267, 4.303, 14.862], [7.47, 5.867, 15.504], [8.884, 6.559, 15.882], [7.876, 7.256, 18.766], [4.226, 9.412, 16.234], [4.386, 6.138, 11.98], [10.299, 6.342, 16.519], [8.688, 0.782, 15.661], [0.086, 4.882, 15.972], [5.988, 1.681, 17.429], [10.391, 9.751, 16.699]]}, "run_times": ["melt and quench of 2 cells with the learned potential PET-MAD, 64 runs (170 atoms): 2,454 to 5,757 s each on 4 vCPUs (AMD EPYC, Intel Xeon).", "r²SCAN relaxation, 128 runs (170 atoms): 108 to 1,222 s each on 16 vCPUs (AMD EPYC, Intel Xeon).", "HSE06 single point, 4 runs (170 atoms): 408 to 921 s each on 16 vCPUs (AMD EPYC, Intel Xeon)."]}